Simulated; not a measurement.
{"formula": "Y2GaSn", "space_group": "Amm2", "property": "plasma frequency and Fermi velocity", "method": {"name": "r²SCAN", "program": "The DFT code and BoltzTraP2 26.3.1", "known_error": "In our tests on 28 metals, its plasma frequencies missed the measured ones by 13% in the median and were mostly too high, most of all in the magnets Fe and FeSn, at 1.7 and 2.6 times the measured."}, "notes": ["BoltzTraP2 interpolated the bands from 335 irreducible k-points. The sums over the Fermi surface are at 300 K, without spin–orbit coupling. The plasma frequency is Drude's, unscreened. All electrons are taken to have one mean free path λ, which isn't calculated. Correlations that make electrons heavier are left out."], "structure": {"cell": {"a": 4.145, "b": 4.467, "c": 11.115}, "sites": [["Y", "2a", 0, 0, 0], ["Y", "2b", 0.5, 0, 0.2783], ["Ga", "2a", 0, 0, 0.7294], ["Sn", "2b", 0.5, 0, 0.5631]], "relaxed_in": "r²SCAN", "starting_structure": "a calculated one from the Open Quantum Materials Database"}, "values": {"plasma_frequency_eV": 3.4, "rms_fermi_velocity_1e5_m_per_s": 4.14, "resistivity_times_mean_free_path_1e-16_ohm_m2": 18.7, "lowest_plasma_frequency_eV": 1.97, "highest_plasma_frequency_eV": 4.72, "resistivity_times_mean_free_path_along_best_axis_1e-16_ohm_m2": 9.77, "resistivity_times_mean_free_path_along_worst_axis_1e-16_ohm_m2": 52.1}, "ground_state": {"method": "r²SCAN", "program": "dft", "energy_above_hull_meV_per_atom": 12, "magnetic_order": "none"}, "notes_on_the_results": {"notes": ["The plasma frequency is 4.72 eV along a, 2.93 along c and 1.97 along b, with a root mean square of 3.40. On their own k-mesh, these sums have 0.66 states per eV and atom at the Fermi level.", "The resistivity times λ is 9.77 × 10⁻¹⁶ Ω m² along a, 26.0 along c and 52.1 along b, with a harmonic mean of 18.7."]}, "run_times": {"this_property": ["r²SCAN single point with band energies, 3 runs (4 atoms, 448 k-points): from 17 s (bands at 150 k-points) to 25 s (bands at 320 k-points) on 4 vCPUs (AMD EPYC), summing to 65 s.", "BoltzTraP2, band interpolation and Boltzmann transport, 2 runs (4 atoms, 4 bands): 4 s (150 irreducible k-points) and 4 s (335 irreducible k-points) on 4 vCPUs (AMD EPYC).", "Together these used 4.9 vCPU-minutes."]}}